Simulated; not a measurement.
{"formula": "TiFe7", "space_group": "Im-3m", "property": "relaxed structure and formation energy", "method": {"name": "r²SCAN", "program": "dft", "known_error": "On magnetic metals in our tests, it missed measured formation enthalpies by 0.08 eV per atom and volumes by 2% on average. Its competing phases and elements may have used any of our builds. Put on one zero, their energies agreed within 0.13 meV per atom in nine of ten, but about one magnetic run in fifty ended in another state."}, "notes": ["A learned potential took the relaxation's first steps, and DFT finished it. No distortion of lower symmetry was looked for, except any that an order of spins or orbitals brings, so the crystal may be unstable against one.", "The hull is built from a list of measured and predicted phases of these elements, in the same method. Most of those were relaxed by a learned potential and then loosely by DFT, which in a few left the potential's cell as it was.", "In our tests the cohesive energies of 22 transition metals missed by 0.4 eV per atom on average, and a compound carries its elements' errors in proportion.", "The states at the Fermi level are averaged over about 0.1 eV.", "A label such as Fe1 counts that element's sites, in the structure's order.", "The formation energy is relative to ω-Ti (lower in r²SCAN than its usual form) and ferromagnetic bcc Fe.", "Our list of phases has no other structure of this formula, so none was compared.", "r²SCAN puts the magnetic metals Cr, Fe and Co too low in energy beside many of their compounds, so one that has been made can seem unstable, most of all where that element is among its competing phases. In our tests, the formation energies of CoSb, Co₂P, Zr₂Co, HfCo₂, FeGe, FeSi and Cr₃Si lay about 0.1 to 0.2 eV per atom above measured ones, but those of Pt's alloys with Cr or Fe (CrPt₃, FePt, FePt₃ and Fe₃Pt) lay about as far below.", "r²SCAN can give a metal moments that are too large, or that the real one lacks, and can choose the wrong order."], "values": {"formation_energy_eV_per_atom": -0.057, "energy_above_hull_meV_per_atom": 25, "cohesive_energy_eV_per_atom": 4.72, "band_gap_eV": 0.0, "states_at_fermi_level_per_eV_per_atom": 0.75, "unenhanced_sommerfeld_coefficient_mJ_per_K2_per_mol_of_atoms": 1.76, "density_g_per_cm3": 7.58, "volume_Å3_per_atom": 12.01, "magnetic_order": "ferrimagnetic", "kind_of_order_is_decided_in_this_method": true, "net_moment_μB_per_formula_unit": 15.46, "dimensions_of_bonding": 3, "is_polar": false, "nearest_neighbours_Å": {"Fe–Fe": 2.5, "Ti–Fe": 2.5}, "neighbours": {"Ti": "14 Fe (8 at 2.50 and 6 at 2.89 Å)", "Fe1": "12 Fe (8 at 2.50 and 4 at 2.89 Å) and 2 Ti at 2.89 Å", "Fe2": "2 Ti at 2.50 Å and 12 Fe (6 at 2.50 and 6 at 2.89 Å)"}, "lowest_mixture_of_other_formulas": [{"formula": "Fe", "share_of_atoms": 0.625}, {"formula": "TiFe2", "space_group": "Fd-3m", "share_of_atoms": 0.375, "formation_energy_eV_per_atom": -0.218, "structure_is_by_analogy": true}], "energy_above_that_mixture_meV_per_atom": 25}, "structure": {"cell": {"a": 5.771}, "sites": [["Ti", "2a", 0, 0, 0], ["Fe", "6b", 0, 0.5, 0.5], ["Fe", "8c", 0.25, 0.25, 0.25]], "relaxed_in": "r²SCAN", "before_relaxation": {"source": "a calculated one, made by putting other elements into a structure from the Materials Project or the Crystallography Open Database and relaxing it with the learned potential PET-OMat", "space_group": "Im-3m", "cell": {"a": 5.727}, "sites": [["Ti", "2a", 0, 0, 0], ["Fe", "6b", 0, 0.5, 0.5], ["Fe", "8c", 0.25, 0.25, 0.25]]}}, "notes_on_the_results": {"notes": ["The TiFe₂ in the mixture lies 7 meV per atom below a measured form, which is in space group P6_3/mmc (COD 1539904)."]}, "run_times": {"relaxation_and_ground_state": ["r²SCAN single point (8 atoms, 5×5×5 k-mesh, spin-polarised): 7 s on 4 vCPUs (Intel Xeon 6975P-C).", "r²SCAN relaxation (8 atoms, 8×8×8 k-mesh, spin-polarised, 8 steps): 16 s on 4 vCPUs (AMD EPYC).", "r²SCAN relaxation, 2 runs (8 atoms, spin-polarised): 7 s (10×10×10 k-mesh, 5 steps) and 32 s (8×8×8 k-mesh, 7 steps) on 16 vCPUs.", "r²SCAN single point, 25 runs: from 6 s to 68 s (both of those: 8 atoms, 7×7×7 k-mesh, spin-polarised, light settings) on 4 vCPUs, summing to 9.4 min.", "r²SCAN single point (8 atoms, 10×10×10 k-mesh, spin-polarised): 25 s on 16 vCPUs (Intel Xeon).", "r²SCAN single point with band energies (8 atoms, 10×10×10 k-mesh, bands at 96 k-points, spin-polarised): 17 s on 4 vCPUs (Intel Xeon 6975P-C).", "Together these used 57 vCPU-minutes."]}}